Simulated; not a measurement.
{"material": "amorphous Si₀.₆Be₀.₄O₁.₆ on 4H-SiC", "family": "amorphous insulators on GaN and silicon carbide", "design": {"channel": "4H-SiC", "host": "Si", "guest": "Be", "share": 0.4, "nitrogen": 0}, "what": "one periodic stack of amorphous Si₀.₆Be₀.₄O₁.₆ and 4H-SiC(0001), with two interfaces", "formula": "Be18C120H24O84Si147", "method": "Quenched from the melt with the learned potential PET-MAD, and partly relaxed in r²SCAN with the channel's inner planes held. The barriers use this stack's line-up, HSE06 edges for the channel, and dielectric-dependent PBE0 edges for the vibrating glass. The channel is two mirrored halves, whose backs are capped with hydrogen and face each other across a gap.", "check_against_measurements": {"summary": "Barriers for holes were compared with 18 photoemission values from three groups, mostly of simple oxides on GaN. A change of insulator within one group's values was 0.63 eV off, against 1.03 eV for predicting no change, but among the metal oxides alone it was hardly better than predicting no change. Barriers for electrons failed the same check (1.6 eV off, no better than no change), and oxynitrides, the interface's own dipole and the other properties are unchecked.", "properties": {"barrier for holes": {"bar": "missed, with an error in a change of 0.63 eV, where 0.5 was allowed and predicting no change gives 1.03", "least_change_taken_as_resolved": "0.65 eV"}}, "failed": {"barrier for electrons": "an error in a change of 1.63 eV, against a bar of 0.50 and 1.60 for predicting no change"}}, "known_limit": "Against 12 measured cases on GaN and SiC, ten of this method's conduction edges were within about 0.8 eV, as often high as low. MgO's was about 3 eV too low, and that of an oxide of Al and Ti 1.5 eV too high. So a change in the barrier for electrons between insulators was no better than predicting none.", "caveats": ["By our own rule, a cell is partly crystallised if its cations' strongest Bragg peak is over half a perfect crystal's. Glassy ones have 0.15 to 0.4 of it, and some lie between.", "The hybrid's gaps of these glasses can miss those of real films by about 2 eV either way. Silica's is 9.9 eV against a measured 8.9 (Afanas'ev and Stesmans, 2000), and MgO's barriers on GaN are 2.3 eV for holes and 0.1 for electrons, against a measured 1.2 and 2.8 (Supardan and colleagues, 2019)."], "against_photoemission": "This very pair wasn't compared. In the check's SiO₂ on 4H-SiC, the insulator's conduction edge over the channel's valence edge is 0.13 eV above one group's measured value, and the barrier for holes is 0.88 eV above one group's measured value. This design may miss by another amount.", "quench_ps": 13.8, "partly_crystallised": false, "strongest_bragg_peak_of_the_cations": 0.223, "barriers_ev": {"electrons": 2.435, "holes": 3.691}, "r2scan_gap_at_one_k_point_ev": 2.243, "largest_force_left_ev_angstrom": 0.053, "structure_from_learned_potential": {"lattice_angstrom": [[9.228, 5.328, 0.0], [-9.228, 5.328, 0.0], [0.0, 0.0, 46.777]], "sites_fractional": [["Si", 0.0039, 0.504, 0.5857], ["Si", 0.1684, 0.8416, 0.5846], ["Si", 0.0022, 0.0058, 0.5835], ["Si", 0.1695, 0.3352, 0.5852], ["Si", 0.3289, 0.6671, 0.5871], ["Si", 0.3332, 0.1717, 0.5869], ["Si", 0.5047, 0.5132, 0.5886], ["Si", 0.6704, 0.8395, 0.5859], ["Si", 0.5032, 0.009, 0.5876], ["Si", 0.6702, 0.3357, 0.586], ["Si", 0.8396, 0.6777, 0.5864], ["Si", 0.8338, 0.168, 0.5861], ["C", 0.1667, 0.6712, 0.5726], ["C", 0.3368, 0.006, 0.5728], ["C", 0.1686, 0.1696, 0.571], ["C", 0.3358, 0.5053, 0.5729], ["C", 0.4989, 0.8365, 0.5746], ["C", 0.5036, 0.3409, 0.5747], ["C", 0.6716, 0.6732, 0.5729], ["C", 0.8346, 0.0037, 0.5716], ["C", 0.6687, 0.1706, 0.572], ["C", 0.8364, 0.5059, 0.5741], ["C", 0.0017, 0.8382, 0.5708], ["C", 0.0012, 0.3371, 0.5729], ["Si", 0.1667, 0.6671, 0.532], ["Si", 0.3342, 0.0014, 0.5324], ["Si", 0.1672, 0.167, 0.5316], ["Si", 0.3343, 0.5012, 0.5325], ["Si", 0.4994, 0.8337, 0.533], ["Si", 0.5004, 0.3348, 0.5331], ["Si", 0.6675, 0.6676, 0.5324], ["Si", 0.8333, 0.0004, 0.5317], ["Si", 0.6666, 0.167, 0.5321], ["Si", 0.8337, 0.501, 0.5325], ["Si", 0.9999, 0.8339, 0.5313], ["Si", 0.9999, 0.3338, 0.5323], ["C", 0.1667, 0.5, 0.5187], ["C", 0.3333, 0.8333, 0.5187], ["C", 0.1667, 1.0, 0.5187], ["C", 0.3333, 0.3333, 0.5187], ["C", 0.5, 0.6667, 0.5187], ["C", 0.5, 0.1667, 0.5187], ["C", 0.6667, 0.5, 0.5187], ["C", 0.8333, 0.8333, 0.5187], ["C", 0.6667, 1.0, 0.5187], ["C", 0.8333, 0.3333, 0.5187], ["C", 0.0, 0.6667, 0.5187], ["C", 0.0, 0.1667, 0.5187], ["Si", 0.1667, 0.5, 0.4782], ["Si", 0.3333, 0.8333, 0.4782], ["Si", 0.1667, 1.0, 0.4782], ["Si", 0.3333, 0.3333, 0.4782], ["Si", 0.5, 0.6667, 0.4782], ["Si", 0.5, 0.1667, 0.4782], ["Si", 0.6667, 0.5, 0.4782], ["Si", 0.8333, 0.8333, 0.4782], ["Si", 0.6667, 1.0, 0.4782], ["Si", 0.8333, 0.3333, 0.4782], ["Si", 0.0, 0.6667, 0.4782], ["Si", 0.0, 0.1667, 0.4782], ["C", 0.1667, 0.6667, 0.4647], ["C", 0.3333, 0.0, 0.4647], ["C", 0.1667, 0.1667, 0.4647], ["C", 0.3333, 0.5, 0.4647], ["C", 0.5, 0.8333, 0.4647], ["C", 0.5, 0.3333, 0.4647], ["C", 0.6667, 0.6667, 0.4647], ["C", 0.8333, 0.0, 0.4647], ["C", 0.6667, 0.1667, 0.4647], ["C", 0.8333, 0.5, 0.4647], ["C", 0.0, 0.8333, 0.4647], ["C", 0.0, 0.3333, 0.4647], ["Si", 0.1667, 0.6667, 0.4244], ["Si", 0.3333, 0.0, 0.4244], ["Si", 0.1667, 0.1667, 0.4244], ["Si", 0.3333, 0.5, 0.4244], ["Si", 0.5, 0.8333, 0.4244], ["Si", 0.5, 0.3333, 0.4244], ["Si", 0.6667, 0.6667, 0.4244], ["Si", 0.8333, 0.0, 0.4244], ["Si", 0.6667, 0.1667, 0.4244], ["Si", 0.8333, 0.5, 0.4244], ["Si", 0.0, 0.8333, 0.4244], ["Si", 0.0, 0.3333, 0.4244], ["C", 1.0, 0.5, 0.411], ["C", 0.1667, 0.8333, 0.411], ["C", 0.0, 0.0, 0.411], ["C", 0.1667, 0.3333, 0.411], ["C", 0.3333, 0.6667, 0.411], ["C", 0.3333, 0.1667, 0.411], ["C", 0.5, 0.5, 0.411], ["C", 0.6667, 0.8333, 0.411], ["C", 0.5, 1.0, 0.411], ["C", 0.6667, 0.3333, 0.411], ["C", 0.8333, 0.6667, 0.411], ["C", 0.8333, 0.1667, 0.411], ["Si", 1.0, 0.5, 0.3705], ["Si", 0.1667, 0.8333, 0.3705], ["Si", 0.0, 0.0, 0.3705], ["Si", 0.1667, 0.3333, 0.3705], ["Si", 0.3333, 0.6667, 0.3705], ["Si", 0.3333, 0.1667, 0.3705], ["Si", 0.5, 0.5, 0.3705], ["Si", 0.6667, 0.8333, 0.3705], ["Si", 0.5, 1.0, 0.3705], ["Si", 0.6667, 0.3333, 0.3705], ["Si", 0.8333, 0.6667, 0.3705], ["Si", 0.8333, 0.1667, 0.3705], ["C", 0.1667, 0.6667, 0.3571], ["C", 0.3333, 0.0, 0.3571], ["C", 0.1667, 0.1667, 0.3571], ["C", 0.3333, 0.5, 0.3571], ["C", 0.5, 0.8333, 0.3571], ["C", 0.5, 0.3333, 0.3571], ["C", 0.6667, 0.6667, 0.3571], ["C", 0.8333, 0.0, 0.3571], ["C", 0.6667, 0.1667, 0.3571], ["C", 0.8333, 0.5, 0.3571], ["C", 0.0, 0.8333, 0.3571], ["C", 0.0, 0.3333, 0.3571], ["H", 0.1667, 0.6667, 0.3342], ["H", 0.3333, 0.0, 0.3342], ["H", 0.1667, 0.1667, 0.3342], ["H", 0.3333, 0.5, 0.3342], ["H", 0.5, 0.8333, 0.3342], ["H", 0.5, 0.3333, 0.3342], ["H", 0.6667, 0.6667, 0.3342], ["H", 0.8333, 0.0, 0.3342], ["H", 0.6667, 0.1667, 0.3342], ["H", 0.8333, 0.5, 0.3342], ["H", 0.0, 0.8333, 0.3342], ["H", 0.0, 0.3333, 0.3342], ["Si", 0.9989, 0.4961, 0.9978], ["Si", 0.1662, 0.8351, 0.0017], ["Si", 0.0024, 0.0012, 0.0024], ["Si", 0.17, 0.3331, 0.9999], ["Si", 0.3321, 0.6723, 0.9984], ["Si", 0.3405, 0.176, 0.0011], ["Si", 0.5047, 0.513, 0.0006], ["Si", 0.6732, 0.8381, 0.0013], ["Si", 0.4988, 0.9992, 0.9998], ["Si", 0.6639, 0.3273, 1.0], ["Si", 0.8291, 0.6615, 0.0003], ["Si", 0.8368, 0.1641, 0.9998], ["C", 0.164, 0.665, 0.013], ["C", 0.3358, 0.005, 0.0138], ["C", 0.1709, 0.1675, 0.0142], ["C", 0.3339, 0.5054, 0.0124], ["C", 0.5015, 0.834, 0.0128], ["C", 0.505, 0.3418, 0.0136], ["C", 0.6707, 0.6717, 0.0148], ["C", 0.8368, 0.0024, 0.0154], ["C", 0.6682, 0.1636, 0.0128], ["C", 0.833, 0.4956, 0.0123], ["C", 0.9975, 0.8304, 0.0133], ["C", 0.0015, 0.333, 0.0124], ["Si", 0.1658, 0.6654, 0.0535], ["Si", 0.334, 0.0012, 0.0541], ["Si", 0.1676, 0.1669, 0.0543], ["Si", 0.3334, 0.5015, 0.0534], ["Si", 0.5, 0.8332, 0.0536], ["Si", 0.5011, 0.3351, 0.054], ["Si", 0.6674, 0.6676, 0.0545], ["Si", 0.8337, 0.0006, 0.0547], ["Si", 0.667, 0.1658, 0.0536], ["Si", 0.8335, 0.499, 0.0534], ["Si", 0.9992, 0.8324, 0.054], ["Si", 0.0001, 0.3335, 0.0533], ["C", 0.1667, 0.5, 0.0672], ["C", 0.3333, 0.8333, 0.0672], ["C", 0.1667, 1.0, 0.0672], ["C", 0.3333, 0.3333, 0.0672], ["C", 0.5, 0.6667, 0.0672], ["C", 0.5, 0.1667, 0.0672], ["C", 0.6667, 0.5, 0.0672], ["C", 0.8333, 0.8333, 0.0672], ["C", 0.6667, 1.0, 0.0672], ["C", 0.8333, 0.3333, 0.0672], ["C", 0.0, 0.6667, 0.0672], ["C", 0.0, 0.1667, 0.0672], ["Si", 0.1667, 0.5, 0.1077], ["Si", 0.3333, 0.8333, 0.1077], ["Si", 0.1667, 1.0, 0.1077], ["Si", 0.3333, 0.3333, 0.1077], ["Si", 0.5, 0.6667, 0.1077], ["Si", 0.5, 0.1667, 0.1077], ["Si", 0.6667, 0.5, 0.1077], ["Si", 0.8333, 0.8333, 0.1077], ["Si", 0.6667, 1.0, 0.1077], ["Si", 0.8333, 0.3333, 0.1077], ["Si", 0.0, 0.6667, 0.1077], ["Si", 0.0, 0.1667, 0.1077], ["C", 0.1667, 0.6667, 0.1211], ["C", 0.3333, 0.0, 0.1211], ["C", 0.1667, 0.1667, 0.1211], ["C", 0.3333, 0.5, 0.1211], ["C", 0.5, 0.8333, 0.1211], ["C", 0.5, 0.3333, 0.1211], ["C", 0.6667, 0.6667, 0.1211], ["C", 0.8333, 0.0, 0.1211], ["C", 0.6667, 0.1667, 0.1211], ["C", 0.8333, 0.5, 0.1211], ["C", 0.0, 0.8333, 0.1211], ["C", 0.0, 0.3333, 0.1211], ["Si", 0.1667, 0.6667, 0.1615], ["Si", 0.3333, 0.0, 0.1615], ["Si", 0.1667, 0.1667, 0.1615], ["Si", 0.3333, 0.5, 0.1615], ["Si", 0.5, 0.8333, 0.1615], ["Si", 0.5, 0.3333, 0.1615], ["Si", 0.6667, 0.6667, 0.1615], ["Si", 0.8333, 0.0, 0.1615], ["Si", 0.6667, 0.1667, 0.1615], ["Si", 0.8333, 0.5, 0.1615], ["Si", 0.0, 0.8333, 0.1615], ["Si", 0.0, 0.3333, 0.1615], ["C", 1.0, 0.5, 0.1748], ["C", 0.1667, 0.8333, 0.1748], ["C", 0.0, 0.0, 0.1748], ["C", 0.1667, 0.3333, 0.1748], ["C", 0.3333, 0.6667, 0.1748], ["C", 0.3333, 0.1667, 0.1748], ["C", 0.5, 0.5, 0.1748], ["C", 0.6667, 0.8333, 0.1748], ["C", 0.5, 1.0, 0.1748], ["C", 0.6667, 0.3333, 0.1748], ["C", 0.8333, 0.6667, 0.1748], ["C", 0.8333, 0.1667, 0.1748], ["Si", 1.0, 0.5, 0.2153], ["Si", 0.1667, 0.8333, 0.2153], ["Si", 0.0, 0.0, 0.2153], ["Si", 0.1667, 0.3333, 0.2153], ["Si", 0.3333, 0.6667, 0.2153], ["Si", 0.3333, 0.1667, 0.2153], ["Si", 0.5, 0.5, 0.2153], ["Si", 0.6667, 0.8333, 0.2153], ["Si", 0.5, 1.0, 0.2153], ["Si", 0.6667, 0.3333, 0.2153], ["Si", 0.8333, 0.6667, 0.2153], ["Si", 0.8333, 0.1667, 0.2153], ["C", 0.1667, 0.6667, 0.2288], ["C", 0.3333, 0.0, 0.2288], ["C", 0.1667, 0.1667, 0.2288], ["C", 0.3333, 0.5, 0.2288], ["C", 0.5, 0.8333, 0.2288], ["C", 0.5, 0.3333, 0.2288], ["C", 0.6667, 0.6667, 0.2288], ["C", 0.8333, 0.0, 0.2288], ["C", 0.6667, 0.1667, 0.2288], ["C", 0.8333, 0.5, 0.2288], ["C", 0.0, 0.8333, 0.2288], ["C", 0.0, 0.3333, 0.2288], ["H", 0.1667, 0.6667, 0.2517], ["H", 0.3333, 0.0, 0.2517], ["H", 0.1667, 0.1667, 0.2517], ["H", 0.3333, 0.5, 0.2517], ["H", 0.5, 0.8333, 0.2517], ["H", 0.5, 0.3333, 0.2517], ["H", 0.6667, 0.6667, 0.2517], ["H", 0.8333, 0.0, 0.2517], ["H", 0.6667, 0.1667, 0.2517], ["H", 0.8333, 0.5, 0.2517], ["H", 0.0, 0.8333, 0.2517], ["H", 0.0, 0.3333, 0.2517], ["Si", 0.1609, 0.5855, 0.6449], ["O", 0.1703, 0.4662, 0.6651], ["Be", 0.1239, 0.2626, 0.9067], ["O", 0.991, 0.3416, 0.8153], ["O", 0.6128, 0.4145, 0.7017], ["Si", 0.7097, 0.3465, 0.6902], ["O", 0.8301, 0.4471, 0.6683], ["Si", 0.7003, 0.7718, 0.8454], ["O", 0.1915, 0.9243, 0.8207], ["O", 0.6356, 0.2893, 0.9657], ["O", 0.0789, 0.3791, 0.917], ["Si", 0.6413, 0.8813, 0.6867], ["O", 0.6962, 0.1759, 0.8108], ["O", 0.9931, 0.0047, 0.9675], ["O", 0.6888, 0.629, 0.8319], ["Be", 0.314, 0.1624, 0.9011], ["O", 0.8276, 0.5243, 0.8594], ["O", 0.8573, 0.1016, 0.7831], ["O", 0.2953, 0.6531, 0.622], ["O", 0.14, 0.2885, 0.8742], ["O", 0.7292, 0.2437, 0.8639], ["O", 0.0492, 0.8993, 0.6669], ["Si", 0.8462, 0.9499, 0.7916], ["O", 0.4581, 0.063, 0.8441], ["Si", 0.3196, 0.847, 0.9514], ["O", 0.8224, 0.5386, 0.8004], ["O", 0.145, 0.3203, 0.7127], ["O", 0.6917, 0.33, 0.6217], ["Si", 0.7248, 0.7554, 0.737], ["O", 0.3819, 0.3097, 0.736], ["Be", 0.3904, 0.1662, 0.7487], ["Si", 0.7353, 0.5082, 0.8295], ["Si", 0.3833, 0.574, 0.8583], ["O", 0.7036, 0.8583, 0.9664], ["O", 0.0034, 0.9939, 0.6192], ["O", 0.423, 0.0857, 0.725], ["Si", 0.662, 0.5872, 0.9449], ["O", 0.5254, 0.5535, 0.9664], ["O", 0.1722, 0.322, 0.6191], ["Si", 0.8498, 0.4006, 0.875], ["O", 0.7033, 0.8661, 0.7178], ["O", 0.1828, 0.8263, 0.8678], ["O", 0.0142, 0.8364, 0.9077], ["O", 0.2804, 0.1414, 0.8679], ["Be", 0.5794, 0.697, 0.6394], ["Si", 0.8623, 0.8371, 0.904], ["O", 0.1583, 0.0804, 0.7154], ["O", 0.3928, 0.4532, 0.69], ["O", 0.8236, 0.1494, 0.6203], ["O", 0.841, 0.1398, 0.9646], ["O", 0.9882, 0.4789, 0.9626], ["O", 0.7689, 0.009, 0.669], ["O", 0.869, 0.7063, 0.6221], ["O", 0.0049, 0.5037, 0.623], ["O", 0.0911, 0.6336, 0.8211], ["Be", 0.1559, 0.8237, 0.6797], ["O", 0.87, 0.3517, 0.7702], ["O", 0.3608, 0.2112, 0.9652], ["O", 0.151, 0.8487, 0.6193], ["O", 0.58, 0.5934, 0.735], ["Si", 0.0954, 0.4942, 0.8316], ["O", 0.4427, 0.1647, 0.9161], ["O", 0.9491, 0.5662, 0.7455], ["Be", 0.8735, 0.3958, 0.7385], ["O", 0.5879, 0.4317, 0.9293], ["Si", 0.0053, 0.7362, 0.7385], ["Si", 0.9987, 0.4673, 0.9279], ["Si", 0.1382, 0.7887, 0.901], ["O", 0.1804, 0.3203, 0.9662], ["O", 0.5359, 0.7251, 0.8542], ["Si", 0.194, 0.2315, 0.7334], ["O", 0.7228, 0.7038, 0.9196], ["Si", 0.6103, 0.1979, 0.8376], ["O", 0.1348, 0.8179, 0.7157], ["O", 0.7582, 0.8194, 0.7696], ["O", 0.5187, 0.553, 0.6223], ["O", 0.4695, 0.9828, 0.9648], ["O", 0.2866, 0.0841, 0.7727], ["O", 0.3001, 0.5775, 0.8862], ["O", 0.0764, 0.6281, 0.9143], ["O", 0.1408, 0.2378, 0.7641], ["O", 0.214, 0.2019, 0.9193], ["O", 0.8164, 0.8348, 0.8714], ["Be", 0.7662, 0.0075, 0.637], ["O", 0.6783, 0.8483, 0.6212], ["Be", 0.2454, 0.9883, 0.7139], ["Si", 0.5138, 0.269, 0.9422], ["O", 0.2098, 0.2344, 0.8217], ["Be", 0.3015, 0.0198, 0.8493], ["Be", 0.593, 0.1768, 0.6377], ["O", 0.2624, 0.5336, 0.8323], ["Si", 0.4974, 0.4521, 0.7147], ["O", 0.3043, 0.9824, 0.6813], ["Be", 0.8429, 0.4342, 0.6373], ["Be", 0.9001, 0.5109, 0.7779], ["Si", 0.2214, 0.3689, 0.6814], ["Be", 0.1481, 0.4446, 0.8855], ["O", 0.771, 0.3011, 0.7167], ["O", 0.1806, 0.2114, 0.6664], ["O", 0.2925, 0.8716, 0.9187], ["O", 0.4057, 0.4318, 0.858], ["Si", 0.8503, 0.2394, 0.7954], ["O", 0.3252, 0.7033, 0.9637], ["O", 0.0699, 0.8108, 0.7694], ["Si", 0.467, 0.0438, 0.6934], ["O", 0.6002, 0.3432, 0.8304], ["O", 0.872, 0.9833, 0.9193], ["O", 0.846, 0.3936, 0.9099], ["Si", 0.2592, 0.2734, 0.8537], ["Be", 0.2369, 0.2368, 0.9504], ["Si", 0.0149, 0.8579, 0.633], ["O", 0.7689, 0.9024, 0.8222], ["O", 0.179, 0.842, 0.9671], ["Be", 0.2192, 0.2253, 0.6333], ["O", 0.5667, 0.7293, 0.6704], ["O", 0.5131, 0.0358, 0.622], ["Si", 0.1516, 0.9536, 0.789], ["O", 0.8032, 0.6371, 0.9658], ["O", 0.1436, 0.6932, 0.665], ["O", 0.5845, 0.1881, 0.6735], ["O", 0.0224, 0.451, 0.8652], ["O", 0.5215, 0.9312, 0.6959], ["Be", 0.143, 0.7756, 0.8363], ["Si", 0.8495, 0.9986, 0.9529], ["Be", 0.136, 0.1866, 0.794], ["O", 0.0233, 0.0015, 0.7937], ["O", 0.8667, 0.7464, 0.728], ["O", 0.3199, 0.176, 0.6212], ["Be", 0.1196, 0.059, 0.6809]]}, "structure_after_r2scan": {"lattice_angstrom": [[9.228, 5.328, 0.0], [-9.228, 5.328, 0.0], [0.0, 0.0, 46.777]], "sites_fractional": [["Si", 0.0011, 0.4993, 0.5854], ["Si", 0.1667, 0.8378, 0.5844], ["Si", 0.0012, 0.0026, 0.5832], ["Si", 0.168, 0.3316, 0.5851], ["Si", 0.326, 0.6626, 0.587], ["Si", 0.3318, 0.1685, 0.5866], ["Si", 0.5028, 0.5098, 0.5881], ["Si", 0.6683, 0.8361, 0.5857], ["Si", 0.5005, 0.0049, 0.5872], ["Si", 0.667, 0.3315, 0.5857], ["Si", 0.837, 0.6738, 0.5858], ["Si", 0.832, 0.1644, 0.586], ["C", 0.1645, 0.6679, 0.5726], ["C", 0.3345, 0.0026, 0.5726], ["C", 0.1672, 0.1668, 0.5709], ["C", 0.3337, 0.502, 0.5728], ["C", 0.4967, 0.8329, 0.5746], ["C", 0.5017, 0.3379, 0.5744], ["C", 0.6699, 0.6703, 0.5726], ["C", 0.8335, 0.0007, 0.5716], ["C", 0.6671, 0.1673, 0.5718], ["C", 0.8341, 0.5023, 0.574], ["C", 0.0004, 0.8353, 0.5707], ["C", 0.9998, 0.3337, 0.5728], ["Si", 0.1663, 0.6665, 0.532], ["Si", 0.3338, 0.0008, 0.5323], ["Si", 0.1669, 0.1665, 0.5315], ["Si", 0.3338, 0.5005, 0.5325], ["Si", 0.4988, 0.8329, 0.533], ["Si", 0.5, 0.3342, 0.533], ["Si", 0.6673, 0.6672, 0.5323], ["Si", 0.8332, 1.0, 0.5317], ["Si", 0.6664, 0.1664, 0.5321], ["Si", 0.8333, 0.5003, 0.5324], ["Si", 0.9997, 0.8336, 0.5312], ["Si", 0.9997, 0.3331, 0.5323], ["C", 0.1667, 0.5, 0.5187], ["C", 0.3333, 0.8333, 0.5187], ["C", 0.1667, 1.0, 0.5187], ["C", 0.3333, 0.3333, 0.5187], ["C", 0.5, 0.6667, 0.5187], ["C", 0.5, 0.1667, 0.5187], ["C", 0.6667, 0.5, 0.5187], ["C", 0.8333, 0.8333, 0.5187], ["C", 0.6667, 1.0, 0.5187], ["C", 0.8333, 0.3333, 0.5187], ["C", 0.0, 0.6667, 0.5187], ["C", 0.0, 0.1667, 0.5187], ["Si", 0.1667, 0.5, 0.4782], ["Si", 0.3333, 0.8333, 0.4782], ["Si", 0.1667, 1.0, 0.4782], ["Si", 0.3333, 0.3333, 0.4782], ["Si", 0.5, 0.6667, 0.4782], ["Si", 0.5, 0.1667, 0.4782], ["Si", 0.6667, 0.5, 0.4782], ["Si", 0.8333, 0.8333, 0.4782], ["Si", 0.6667, 1.0, 0.4782], ["Si", 0.8333, 0.3333, 0.4782], ["Si", 0.0, 0.6667, 0.4782], ["Si", 0.0, 0.1667, 0.4782], ["C", 0.1667, 0.6667, 0.4647], ["C", 0.3333, 0.0, 0.4647], ["C", 0.1667, 0.1667, 0.4647], ["C", 0.3333, 0.5, 0.4647], ["C", 0.5, 0.8333, 0.4647], ["C", 0.5, 0.3333, 0.4647], ["C", 0.6667, 0.6667, 0.4647], ["C", 0.8333, 0.0, 0.4647], ["C", 0.6667, 0.1667, 0.4647], ["C", 0.8333, 0.5, 0.4647], ["C", 0.0, 0.8333, 0.4647], ["C", 0.0, 0.3333, 0.4647], ["Si", 0.1667, 0.6667, 0.4244], ["Si", 0.3333, 0.0, 0.4244], ["Si", 0.1667, 0.1667, 0.4244], ["Si", 0.3333, 0.5, 0.4244], ["Si", 0.5, 0.8333, 0.4244], ["Si", 0.5, 0.3333, 0.4244], ["Si", 0.6667, 0.6667, 0.4244], ["Si", 0.8333, 0.0, 0.4244], ["Si", 0.6667, 0.1667, 0.4244], ["Si", 0.8333, 0.5, 0.4244], ["Si", 0.0, 0.8333, 0.4244], ["Si", 0.0, 0.3333, 0.4244], ["C", 1.0, 0.5, 0.411], ["C", 0.1667, 0.8333, 0.411], ["C", 0.0, 0.0, 0.411], ["C", 0.1667, 0.3333, 0.411], ["C", 0.3333, 0.6667, 0.411], ["C", 0.3333, 0.1667, 0.411], ["C", 0.5, 0.5, 0.411], ["C", 0.6667, 0.8333, 0.411], ["C", 0.5, 1.0, 0.411], ["C", 0.6667, 0.3333, 0.411], ["C", 0.8333, 0.6667, 0.411], ["C", 0.8333, 0.1667, 0.411], ["Si", 1.0, 0.5, 0.3705], ["Si", 0.1667, 0.8333, 0.3705], ["Si", 0.0, 0.0, 0.3705], ["Si", 0.1667, 0.3333, 0.3705], ["Si", 0.3333, 0.6667, 0.3705], ["Si", 0.3333, 0.1667, 0.3705], ["Si", 0.5, 0.5, 0.3705], ["Si", 0.6667, 0.8333, 0.3705], ["Si", 0.5, 1.0, 0.3705], ["Si", 0.6667, 0.3333, 0.3705], ["Si", 0.8333, 0.6667, 0.3705], ["Si", 0.8333, 0.1667, 0.3705], ["C", 0.1667, 0.6667, 0.3571], ["C", 0.3333, 0.0, 0.3571], ["C", 0.1667, 0.1667, 0.3571], ["C", 0.3333, 0.5, 0.3571], ["C", 0.5, 0.8333, 0.3571], ["C", 0.5, 0.3333, 0.3571], ["C", 0.6667, 0.6667, 0.3571], ["C", 0.8333, 0.0, 0.3571], ["C", 0.6667, 0.1667, 0.3571], ["C", 0.8333, 0.5, 0.3571], ["C", 0.0, 0.8333, 0.3571], ["C", 0.0, 0.3333, 0.3571], ["H", 0.1667, 0.6667, 0.3342], ["H", 0.3333, 0.0, 0.3342], ["H", 0.1667, 0.1667, 0.3342], ["H", 0.3333, 0.5, 0.3342], ["H", 0.5, 0.8333, 0.3342], ["H", 0.5, 0.3333, 0.3342], ["H", 0.6667, 0.6667, 0.3342], ["H", 0.8333, 0.0, 0.3342], ["H", 0.6667, 0.1667, 0.3342], ["H", 0.8333, 0.5, 0.3342], ["H", 0.0, 0.8333, 0.3342], ["H", 0.0, 0.3333, 0.3342], ["Si", 0.9971, 0.4938, 0.9977], ["Si", 0.1641, 0.8327, 0.0014], ["Si", 0.0004, 0.9987, 0.0021], ["Si", 0.1683, 0.3312, 0.9996], ["Si", 0.3304, 0.6696, 0.9984], ["Si", 0.3385, 0.173, 0.0012], ["Si", 0.5022, 0.5097, 0.0006], ["Si", 0.6709, 0.8353, 0.0011], ["Si", 0.4965, 0.9965, 0.9995], ["Si", 0.6619, 0.3249, 0.9998], ["Si", 0.8266, 0.6585, 0.0], ["Si", 0.8349, 0.1618, 0.9995], ["C", 0.1623, 0.6629, 0.0129], ["C", 0.3339, 0.0026, 0.0137], ["C", 0.1688, 0.1653, 0.014], ["C", 0.332, 0.5029, 0.0124], ["C", 0.5001, 0.8321, 0.0126], ["C", 0.5032, 0.3393, 0.0136], ["C", 0.6687, 0.6692, 0.0147], ["C", 0.835, 0.0003, 0.0151], ["C", 0.6665, 0.1615, 0.0125], ["C", 0.8315, 0.4937, 0.0121], ["C", 0.9957, 0.8283, 0.013], ["C", 1.0, 0.331, 0.0122], ["Si", 0.1654, 0.6649, 0.0534], ["Si", 0.3336, 0.0009, 0.054], ["Si", 0.1672, 0.1664, 0.0541], ["Si", 0.3329, 0.5011, 0.0533], ["Si", 0.4999, 0.8328, 0.0535], ["Si", 0.5009, 0.3349, 0.0539], ["Si", 0.6672, 0.6673, 0.0543], ["Si", 0.8334, 0.0002, 0.0545], ["Si", 0.6667, 0.1652, 0.0535], ["Si", 0.8331, 0.4985, 0.0533], ["Si", 0.9987, 0.8318, 0.0538], ["Si", 0.9998, 0.333, 0.0532], ["C", 0.1667, 0.5, 0.0672], ["C", 0.3333, 0.8333, 0.0672], ["C", 0.1667, 1.0, 0.0672], ["C", 0.3333, 0.3333, 0.0672], ["C", 0.5, 0.6667, 0.0672], ["C", 0.5, 0.1667, 0.0672], ["C", 0.6667, 0.5, 0.0672], ["C", 0.8333, 0.8333, 0.0672], ["C", 0.6667, 1.0, 0.0672], ["C", 0.8333, 0.3333, 0.0672], ["C", 0.0, 0.6667, 0.0672], ["C", 0.0, 0.1667, 0.0672], ["Si", 0.1667, 0.5, 0.1077], ["Si", 0.3333, 0.8333, 0.1077], ["Si", 0.1667, 1.0, 0.1077], ["Si", 0.3333, 0.3333, 0.1077], ["Si", 0.5, 0.6667, 0.1077], ["Si", 0.5, 0.1667, 0.1077], ["Si", 0.6667, 0.5, 0.1077], ["Si", 0.8333, 0.8333, 0.1077], ["Si", 0.6667, 1.0, 0.1077], ["Si", 0.8333, 0.3333, 0.1077], ["Si", 0.0, 0.6667, 0.1077], ["Si", 0.0, 0.1667, 0.1077], ["C", 0.1667, 0.6667, 0.1211], ["C", 0.3333, 0.0, 0.1211], ["C", 0.1667, 0.1667, 0.1211], ["C", 0.3333, 0.5, 0.1211], ["C", 0.5, 0.8333, 0.1211], ["C", 0.5, 0.3333, 0.1211], ["C", 0.6667, 0.6667, 0.1211], ["C", 0.8333, 0.0, 0.1211], ["C", 0.6667, 0.1667, 0.1211], ["C", 0.8333, 0.5, 0.1211], ["C", 0.0, 0.8333, 0.1211], ["C", 0.0, 0.3333, 0.1211], ["Si", 0.1667, 0.6667, 0.1615], ["Si", 0.3333, 0.0, 0.1615], ["Si", 0.1667, 0.1667, 0.1615], ["Si", 0.3333, 0.5, 0.1615], ["Si", 0.5, 0.8333, 0.1615], ["Si", 0.5, 0.3333, 0.1615], ["Si", 0.6667, 0.6667, 0.1615], ["Si", 0.8333, 0.0, 0.1615], ["Si", 0.6667, 0.1667, 0.1615], ["Si", 0.8333, 0.5, 0.1615], ["Si", 0.0, 0.8333, 0.1615], ["Si", 0.0, 0.3333, 0.1615], ["C", 1.0, 0.5, 0.1748], ["C", 0.1667, 0.8333, 0.1748], ["C", 0.0, 0.0, 0.1748], ["C", 0.1667, 0.3333, 0.1748], ["C", 0.3333, 0.6667, 0.1748], ["C", 0.3333, 0.1667, 0.1748], ["C", 0.5, 0.5, 0.1748], ["C", 0.6667, 0.8333, 0.1748], ["C", 0.5, 1.0, 0.1748], ["C", 0.6667, 0.3333, 0.1748], ["C", 0.8333, 0.6667, 0.1748], ["C", 0.8333, 0.1667, 0.1748], ["Si", 1.0, 0.5, 0.2153], ["Si", 0.1667, 0.8333, 0.2153], ["Si", 0.0, 0.0, 0.2153], ["Si", 0.1667, 0.3333, 0.2153], ["Si", 0.3333, 0.6667, 0.2153], ["Si", 0.3333, 0.1667, 0.2153], ["Si", 0.5, 0.5, 0.2153], ["Si", 0.6667, 0.8333, 0.2153], ["Si", 0.5, 1.0, 0.2153], ["Si", 0.6667, 0.3333, 0.2153], ["Si", 0.8333, 0.6667, 0.2153], ["Si", 0.8333, 0.1667, 0.2153], ["C", 0.1667, 0.6667, 0.2288], ["C", 0.3333, 0.0, 0.2288], ["C", 0.1667, 0.1667, 0.2288], ["C", 0.3333, 0.5, 0.2288], ["C", 0.5, 0.8333, 0.2288], ["C", 0.5, 0.3333, 0.2288], ["C", 0.6667, 0.6667, 0.2288], ["C", 0.8333, 0.0, 0.2288], ["C", 0.6667, 0.1667, 0.2288], ["C", 0.8333, 0.5, 0.2288], ["C", 0.0, 0.8333, 0.2288], ["C", 0.0, 0.3333, 0.2288], ["H", 0.1667, 0.6667, 0.2517], ["H", 0.3333, 0.0, 0.2517], ["H", 0.1667, 0.1667, 0.2517], ["H", 0.3333, 0.5, 0.2517], ["H", 0.5, 0.8333, 0.2517], ["H", 0.5, 0.3333, 0.2517], ["H", 0.6667, 0.6667, 0.2517], ["H", 0.8333, 0.0, 0.2517], ["H", 0.6667, 0.1667, 0.2517], ["H", 0.8333, 0.5, 0.2517], ["H", 0.0, 0.8333, 0.2517], ["H", 0.0, 0.3333, 0.2517], ["Si", 0.1536, 0.5717, 0.6445], ["O", 0.1622, 0.4519, 0.6649], ["Be", 0.1116, 0.2447, 0.9072], ["O", 0.9741, 0.3259, 0.8141], ["O", 0.6057, 0.3991, 0.703], ["Si", 0.6987, 0.3298, 0.6899], ["O", 0.8186, 0.4314, 0.668], ["Si", 0.6876, 0.7499, 0.8454], ["O", 0.1768, 0.9039, 0.8204], ["O", 0.6319, 0.285, 0.9655], ["O", 0.0669, 0.3627, 0.917], ["Si", 0.6383, 0.8716, 0.6863], ["O", 0.679, 0.1517, 0.8115], ["O", 0.9897, 0.0011, 0.967], ["O", 0.6821, 0.6095, 0.8321], ["Be", 0.3065, 0.1496, 0.9017], ["O", 0.8139, 0.5001, 0.8597], ["O", 0.8439, 0.0806, 0.7836], ["O", 0.288, 0.6423, 0.6219], ["O", 0.1224, 0.2642, 0.8745], ["O", 0.7153, 0.2204, 0.8647], ["O", 0.0394, 0.8851, 0.6668], ["Si", 0.831, 0.9273, 0.7915], ["O", 0.4423, 0.0385, 0.845], ["Si", 0.316, 0.8414, 0.9514], ["O", 0.8051, 0.5075, 0.8008], ["O", 0.1364, 0.3043, 0.7124], ["O", 0.6839, 0.3222, 0.6214], ["Si", 0.7117, 0.7366, 0.7366], ["O", 0.3696, 0.2907, 0.7357], ["Be", 0.3768, 0.1455, 0.7485], ["Si", 0.721, 0.4832, 0.8301], ["Si", 0.3669, 0.5497, 0.8572], ["O", 0.7001, 0.8541, 0.9661], ["O", 0.0072, 0.992, 0.6191], ["O", 0.4108, 0.0667, 0.7249], ["Si", 0.6549, 0.5797, 0.9449], ["O", 0.5198, 0.548, 0.9663], ["O", 0.1692, 0.3141, 0.6189], ["Si", 0.8363, 0.3776, 0.8756], ["O", 0.6999, 0.8528, 0.7172], ["O", 0.1743, 0.8163, 0.8678], ["O", 0.0041, 0.8234, 0.9074], ["O", 0.2656, 0.1196, 0.8687], ["Be", 0.5792, 0.6918, 0.6387], ["Si", 0.8532, 0.8272, 0.904], ["O", 0.1467, 0.0625, 0.715], ["O", 0.3837, 0.4322, 0.6888], ["O", 0.8216, 0.1449, 0.6202], ["O", 0.8375, 0.1357, 0.9641], ["O", 0.9852, 0.4748, 0.9624], ["O", 0.7668, 0.0003, 0.6689], ["O", 0.8649, 0.7027, 0.6215], ["O", 0.9982, 0.4925, 0.6227], ["O", 0.0769, 0.6154, 0.8224], ["Be", 0.1431, 0.8055, 0.6795], ["O", 0.8424, 0.32, 0.7692], ["O", 0.3574, 0.2072, 0.9651], ["O", 0.1473, 0.8422, 0.6192], ["O", 0.564, 0.5776, 0.734], ["Si", 0.0797, 0.474, 0.8315], ["O", 0.4384, 0.1568, 0.9162], ["O", 0.9337, 0.5403, 0.7452], ["Be", 0.858, 0.3694, 0.7378], ["O", 0.5813, 0.4247, 0.9289], ["Si", 0.9904, 0.7119, 0.7387], ["Si", 0.9906, 0.4547, 0.928], ["Si", 0.1285, 0.7759, 0.9011], ["O", 0.1786, 0.3181, 0.9658], ["O", 0.521, 0.6991, 0.853], ["Si", 0.1823, 0.2133, 0.7332], ["O", 0.7134, 0.6955, 0.9195], ["Si", 0.5946, 0.174, 0.8387], ["O", 0.1194, 0.7972, 0.7158], ["O", 0.7418, 0.7989, 0.7691], ["O", 0.5172, 0.5491, 0.6217], ["O", 0.4654, 0.9783, 0.9644], ["O", 0.2701, 0.0597, 0.7719], ["O", 0.2841, 0.5546, 0.885], ["O", 0.066, 0.6125, 0.9126], ["O", 0.1274, 0.2172, 0.7639], ["O", 0.2078, 0.1913, 0.9196], ["O", 0.8047, 0.8193, 0.8713], ["Be", 0.7632, 0.0031, 0.6368], ["O", 0.6772, 0.8444, 0.621], ["Be", 0.2327, 0.9679, 0.7139], ["Si", 0.5087, 0.2627, 0.9422], ["O", 0.1862, 0.2058, 0.822], ["Be", 0.2851, 0.9937, 0.8511], ["Be", 0.5773, 0.1699, 0.6371], ["O", 0.2462, 0.5104, 0.8312], ["Si", 0.4855, 0.4336, 0.7144], ["O", 0.2927, 0.9616, 0.6814], ["Be", 0.8357, 0.4196, 0.6371], ["Be", 0.8747, 0.4789, 0.7769], ["Si", 0.2113, 0.3518, 0.6808], ["Be", 0.1325, 0.4221, 0.8851], ["O", 0.7593, 0.2769, 0.7153], ["O", 0.166, 0.1931, 0.6658], ["O", 0.2836, 0.8583, 0.9185], ["O", 0.3873, 0.4064, 0.857], ["Si", 0.8315, 0.2161, 0.7955], ["O", 0.3223, 0.6985, 0.9635], ["O", 0.0539, 0.7849, 0.7697], ["Si", 0.4566, 0.0283, 0.6932], ["O", 0.5838, 0.3191, 0.8315], ["O", 0.8667, 0.9755, 0.919], ["O", 0.8359, 0.3769, 0.9104], ["Si", 0.24, 0.2473, 0.8539], ["Be", 0.2334, 0.2321, 0.9506], ["Si", 0.0111, 0.8509, 0.6326], ["O", 0.754, 0.8785, 0.822], ["O", 0.1761, 0.8384, 0.9667], ["Be", 0.206, 0.2077, 0.6324], ["O", 0.5628, 0.7202, 0.6698], ["O", 0.5071, 0.0289, 0.6216], ["Si", 0.1364, 0.9302, 0.7886], ["O", 0.7973, 0.6304, 0.9654], ["O", 0.1322, 0.6765, 0.6648], ["O", 0.5689, 0.1749, 0.673], ["O", 0.0065, 0.425, 0.865], ["O", 0.5182, 0.9214, 0.6953], ["Be", 0.1305, 0.7589, 0.8365], ["Si", 0.8454, 0.9939, 0.9528], ["Be", 0.1175, 0.1624, 0.7937], ["O", 0.0073, 0.9775, 0.7926], ["O", 0.8508, 0.7208, 0.7284], ["O", 0.3177, 0.1705, 0.621], ["Be", 0.1052, 0.0426, 0.6809]]}, "definitions": "The barrier for holes is the channel's valence edge less the insulator's, and that for electrons is the insulator's conduction edge less the channel's. By our own rule, the glass's valence edge passes over one filled level for every 20 anions, which in oxides usually puts it 0.2 to 0.7 eV under the highest, and with nitrogen can put it further. Its conduction edge passes over up to as many empty levels that are spread over fewer than ten atoms.", "run_times": ["r²SCAN and HSE06 on the channel's crystal (8 atoms): 8 s on 16 vCPUs (Intel Xeon).", "melt, quench and vibrations of the glass with PET-MAD, 6 runs (125 atoms): 1,884 to 1,982 s each on 4 vCPUs (AMD EPYC).", "r²SCAN relaxation of the glass in the DFT code, 6 runs (125 atoms): 118 to 364 s each on 16 vCPUs (AMD EPYC).", "levels of the glass in the DFT code, once with HSE06 and twice with dielectric-dependent PBE0, 6 runs (125 atoms): 246 to 397 s each on 16 vCPUs (AMD EPYC, Intel Xeon).", "melt and quench of the insulator on the channel with PET-MAD, 10 runs (297 atoms): 698 to 1,826 s each on 16 vCPUs (AMD EPYC, Intel Xeon).", "r²SCAN relaxation of the stack in the DFT code, 10 runs (393 atoms): 160 to 346 s each on 16 vCPUs (AMD EPYC, Intel Xeon)."]}